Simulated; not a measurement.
{"formula": "Zr5Sn3", "space_group": "P6_3/mcm", "property": "an error bar on a formation energy", "method": {"name": "BEEF-vdW's ensemble, starting from the crystal as relaxed in r²SCAN", "program": "VASP 6.6.1", "settings": {"compare": "elements"}, "run_in": "BEEF-vdW", "as_run": ["Energies in BEEF-vdW, by VASP. Each spread is one standard deviation over its ensemble of functionals, with the structures and densities held.", "The crystal was relaxed again in BEEF-vdW, without spin, as its ground state had no moments, and its volume grew by 0.9%."], "by_quantity": ["formation energy: BEEF-vdW, with its ensemble's spread"], "in_general": "The crystal, its elements and competing phases are relaxed in BEEF-vdW, which has an ensemble of variants (Wellendorff et al., 2012). All variants are GGAs with the same dispersion, so their spread misses shared errors. Of our 124 nonmagnetic compounds, 65% had a measured enthalpy within one spread. BEEF-vdW's formation enthalpies averaged 0.18 eV per atom too shallow for insulators, 0.12 for carbides, nitrides and borides, and about right for intermetallics. VASP gives the energies, their parts, forces and stresses, and ASE makes the ensemble's members from the parts. Our own scripts step the structures to their minima, take differences between phases, and work out the members' spread and shares."}, "notes": ["Energies in BEEF-vdW, by VASP. Each spread is one standard deviation over its ensemble of functionals, with the structures and densities held.", "It wasn't set against any competing phase."], "structure": {"cell": {"a": 8.521, "c": 5.795}, "sites": [["Zr", "4d", "1/3", "2/3", 0], ["Zr", "6g", 0.2484, 0, 0.25], ["Sn", "6g", 0.6089, 0, 0.25]], "relaxed_in": "r²SCAN", "starting_structure": "a calculated one from the Materials Project"}, "values": {"formation_energy_in_BEEF-vdW_in_eV_per_atom": -0.525, "spread_of_the_formation_energy_over_BEEF-vdW's_ensemble_in_eV_per_atom": 0.143}, "notes_on_the_results": {"notes": ["The crystal was relaxed again in BEEF-vdW, without spin, as its ground state had no moments, and its volume grew by 0.9%.", "Formation energy: −0.525 eV per atom, with a spread of 0.143, from hcp Zr (space group P6_3/mmc) and grey Sn (space group Fd-3m)."], "on_the_method": {"uncertainty_of_the_calculation": {"formation energy": "0.14 eV per atom"}}}, "run_times": {"this_calculation": ["VASP, BEEF-vdW single point, 2 runs (16 atoms): 1.7 min (175 k-points) and 4.9 min (36 k-points, light settings) on 32 vCPUs.", "The learned potential PET-OMat, finite-difference Hessian to precondition DFT's relaxation (16 atoms): 10 s on 4 vCPUs (Intel Xeon).", "VASP, BEEF-vdW relaxation (16 atoms, 80 k-points, 4 steps): 19 min on 32 vCPUs (AMD EPYC).", "VASP, BEEF-vdW single point with its error ensemble (16 atoms, 175 k-points): 1.8 min on 32 vCPUs (Intel Xeon).", "VASP, BEEF-vdW single point with its error ensemble, 2 runs (2 atoms): 27 s (3,179 k-points) and 30 s (11×11×11 k-mesh) on 16 vCPUs (AMD EPYC).", "Together these used 15 vCPU-hours."]}}